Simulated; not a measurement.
{"formula": "Cs2Ge3Br8", "space_group": "C2/m", "property": "refractive index and optical absorption", "method": {"name": "r²SCAN+rVV10 by independent particles, moved to HSE06's gap, without excitons, local fields, phonons or spin–orbit coupling", "program": "dft", "known_error": "In our tests on 54 crystals with direct gaps over 1.2 eV, it missed the refractive index measured below the gap by 3% on average, while Abbe numbers were about a quarter too high, and absorption near the edge was often only half the measured."}, "notes": ["The onsets share the error of HSE06's gap. In our tests on 31 oxides and halides of Zn, Cd, Ga, In, Ge, Sn or Sb, HSE06's gap was nearly always narrower than the measured one, by 0.55 eV on average.", "Coordinates of k are in the reciprocal axes of the conventional cell.", "The remaining notes are on the crystal's structure and ground state.", "The gap of a halide in r²SCAN+rVV10 is typically 25 to 35% too narrow, by our tests."], "structure": {"cell": {"a": 17.075, "b": 8.019, "c": 7.289, "beta": 105.99}, "sites": [["Cs", "4i", 0.257, 0, 0.8169], ["Ge", "2a", 0, 0, 0], ["Ge", "4h", 0, 0.2554, 0.5], ["Br", "4i", 0.106, 0, 0.3738], ["Br", "4i", 0.4018, 0, 0.5562], ["Br", "8j", 0.0917, 0.2462, 0.8819]], "relaxed_in": "r²SCAN+rVV10", "starting_structure": "a calculated one from the Alexandria database"}, "values": {"refractive_index_at_long_wavelengths": 2.05, "electronic_permittivity": 4.2, "refractive_index_at_589_nm": 2.15, "refractive_index_at_589_nm_by_polarisation": {"at 4° from a": 2.12, "along b": 2.14, "nearly perpendicular to the ab plane": 2.18}, "birefringence_at_long_wavelengths": 0.048, "birefringence_at_589_nm": 0.063, "abbe_number": 14, "onset_of_direct_absorption_at_1_per_μm_eV": 3.75, "onset_above_band_gap_eV": 0.32, "onset_of_direct_absorption_at_10_per_μm_eV": 4.02, "direct_absorption_at_589_nm_per_μm": 0, "efficiency_of_an_ideal_solar_cell_0.5_μm_thick_by_direct_absorption_percent": 0.6}, "ground_state": {"method": "r²SCAN+rVV10", "program": "dft", "energy_above_hull_meV_per_atom": 81, "magnetic_order": "none"}, "notes_on_the_results": {"notes": ["Every transition is moved up by 0.55 eV, which makes the least direct gap 3.50 eV, as in HSE06. The band gap in HSE06 is 3.43 eV, and without phonons nothing is absorbed between the two.", "The transition across r²SCAN+rVV10's least direct gap, at the zone-boundary point k = (1, 0, 0), is weak: its Kane energy 2|p|²/m is 0.21 eV, as a mean over polarisations. The first transition at that point whose mean Kane energy is 1 eV or more lies 1.30 eV higher.", "Some polarisation reaches 1 per μm at 3.59 eV, and at 3.79 eV all of them do, a spread of 0.20 eV. The first polarisation lies along a and the last at 3° from c, 72° apart.", "Up to 10 eV, the mean ε₂, smoothed by 0.1 eV, has peaks of 8.7 at 5.0 eV and 7.5 at 6.5 eV."]}, "run_times": {"this_property": ["HSE06 single point with band energies (13 atoms, 30 k-points, bands at 8 k-points): 26 s on 32 vCPUs (Intel Xeon).", "r²SCAN+rVV10 single point with independent-particle optics (13 atoms, 48 k-points, 24-point k-mesh for the optics, 139 bands, k·p interpolation between the k-points): 2.0 min on 4 vCPUs (Intel Xeon).", "r²SCAN+rVV10 single point with independent-particle optics (13 atoms, 48 k-points, 1 k-point for the optics, 33 empty bands): 84 s on 4 vCPUs (Intel Xeon).", "Together these used 27 vCPU-minutes."]}}